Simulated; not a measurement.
{"formula": "BaFe12O19", "space_group": "P6_3/mmc", "property": "orbital make-up of the electronic states", "method": {"name": "r²SCAN+U (U = 2.5 eV on Fe), with Löwdin's projections of the states", "program": "our DFT code", "known_error": "In our tests on eleven compounds of Cr to Ni, VASP's U, which acts on other orbitals than our DFT code's, gave the d states 1 to 9 points more of the valence edge, in one made the lowest empty state another band's, and moved the d states' centre up by up to 0.4 eV and the anion's p down by up to 0.6 in the five where those were compared, while another choice of orbitals often changes a share by 10 to 60% of itself."}, "notes": ["Our DFT code projects the states on free atoms' orbitals, made orthogonal by Löwdin's method, and our own script averages over energy, so counts and shares are approximate.", "A shell's centre is the mean energy of the middle 80% of its filled states, over all its element's atoms, and its marks are the means around their 10% and 90% points. Its count includes its share of the bonds, so a formally empty shell has one too.", "What a shell has below the lowest energy that is counted, as in the 2s bands of N, O and F, is left out, so its count can be short.", "Energies are from the valence-band top, and states are counted down to −12 eV, or −17 for Ba 5p. A shell may have gaps between its marks, so its centre is a mean and needn't be a level. Weight in a distant band can pull a mark far out, and the centre too.", "The U lowers the filled states of the shell that it acts on and raises the empty ones, so these figures depend on its size.", "The shares of the highest filled and the lowest empty state are means over any states that are degenerate with them. Those within 0.3 eV can differ, since a flatter band nearby can outweigh that state.", "The rest of the states lies in shells that aren't named, such as most elements' outer s, or in no orbital, as between the atoms. Most metals' empty p shells aren't projected on, so their neighbours' counts and shares take in part of that weight.", "The empty d shell of Ba is projected on for the shares, and not for the counts.", "The d shell of Ba is wide enough to take in part of the neighbours' states, so its weight in the filled states can be too high.", "These states are calculated without spin–orbit coupling, which would split Ba 5p.", "The remaining notes are on the crystal's structure and ground state.", "In our tests on oxides, the gap in r²SCAN with a U missed measured ones by 0.5 eV on average, and was about as often too wide as too narrow.", "r²SCAN+U can choose the wrong magnetic order, or give one to a crystal that really has none."], "values": {"filled_shells": {"Ba 5p": {"electrons_per_atom": 5.9, "centre_eV": -10.79, "lower_mark_eV": -10.9, "upper_mark_eV": -9.8}, "Fe 3d": {"electrons_per_atom": 5.7, "centre_eV": -5.8, "lower_mark_eV": -7.4, "upper_mark_eV": -2.0}, "O 2p": {"electrons_per_atom": 5.2, "centre_eV": -3.16, "lower_mark_eV": -6.4, "upper_mark_eV": -0.9}}, "shares_within_0.3_eV_of_the_valence_band_top_percent": {"O 2p": 79, "Fe 3d": 19, "the rest": 2}, "shares_within_0.3_eV_of_the_conduction_band_bottom_percent": {"Fe 3d": 90, "O 2p": 7, "the rest": 2}, "shares_of_the_highest_filled_state_percent": {"O 2p": 81, "Fe 3d": 17, "Ba 5d": 1, "the rest": 2}, "shares_of_the_lowest_empty_state_percent": {"Fe 3d": 88, "O 2p": 7, "the rest": 5}, "other_spins_edge_below_the_valence_band_top_eV": 0.36, "other_spins_edge_above_the_conduction_band_bottom_eV": 0.33, "top_and_bottom_have_opposite_spins": true}, "structure": {"cell": {"a": 5.912, "c": 23.184}, "sites": [["Ba", "2c", "1/3", "2/3", 0.25], ["Fe", "2a", 0, 0, 0], ["Fe", "2b", 0, 0, 0.25], ["Fe", "4f", "1/3", "2/3", 0.5273], ["Fe", "4f", "1/3", "2/3", 0.6904], ["Fe", "12k", 0.1686, 0.3372, 0.1083], ["O", "4e", 0, 0, 0.1514], ["O", "4f", "1/3", "2/3", 0.0548], ["O", "6h", 0.818, 0.636, 0.25], ["O", "12k", 0.1566, 0.3132, 0.5521], ["O", "12k", 0.4977, -0.0046, 0.1494]], "relaxed_in": "r²SCAN+U (U = 2.5 eV on Fe)", "starting_structure": "a measured one from the Crystallography Open Database"}, "ground_state": {"method": "r²SCAN+U", "program": "our DFT code", "energy_above_hull_meV_per_atom": 0, "magnetic_order": "ferrimagnetic"}, "notes_on_the_results": {"notes": ["The highest energy at which Ba 5p holds most of the states is −10.62 eV, and the next band begins 2.15 eV above that."]}, "run_times": {"this_property": ["Our DFT code, r²SCAN+U single point with density of states, 2 runs (64 atoms, 75 k-points, 363-point k-mesh for the density of states, spin-polarised): 5.9 min each on 16 vCPUs (AMD EPYC).", "Of these, the runs added for the analysis of the shells (methods run: r²SCAN+U) used 94 vCPU-minutes.", "Of these, the runs added for the analysis of the band edges (methods run: r²SCAN+U) used 94 vCPU-minutes.", "A calculation may also rest on runs that weren't added for it."]}}